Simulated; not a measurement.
{"material": "amorphous Ta₃₇Hf₃₅Ge₂₂W₆ oxide", "nominal_atomic_percent": {"Ge": 6.78, "Hf": 10.79, "O": 69.18, "Ta": 11.4, "W": 1.85}, "how_its_cells_were_made": "The learned potential PET-MAD-S 1.6 cooled 6 melts of about 102 atoms (starting temperature 4300 to 4500 K) at 95 to 99 K/ps, with its pressure corrected to DFT's, to 45% of their starting temperature, and then to 300 K in a few ps. VASP, in r²SCAN+rVV10 without spin, then relaxed each glass's atoms and volume at 0 K. Springs kept the hot anions from pairing. So fast a quench leaves more disorder than a real glass has, and the composition may really crystallise or unmix.", "cell": "Number 2 of 6. One cell's values scatter about the glass's.", "atoms_in_the_cell": {"Ge": 7, "Hf": 11, "O": 72, "Ta": 12, "W": 2}, "structure": {"method": "A learned potential's quench, last relaxed in r²SCAN+rVV10 by our DFT code.", "cubic_cell_side_angstrom": 11.013, "positions_angstrom": {"Ge": [[8.67, 6.53, 3.33], [4.71, 2.98, 2.28], [6.13, 9.06, 1.33], [1.41, 6.79, 7.64], [6.11, 5.86, 1.9], [2.28, 4.27, 6.22], [3.31, 10.12, 1.68]], "Hf": [[6.37, 1.31, 4.21], [1.88, 1.94, 3.27], [5.34, 2.95, 6.76], [8.63, 3.04, 8.74], [6.02, 10.06, 6.63], [2.69, 4.84, 0.84], [10.68, 0.42, 8.98], [0.47, 4.24, 9.59], [8.78, 6.37, 10.63], [0.74, 9.79, 3.66], [7.75, 10.14, 9.55]], "O": [[5.03, 10.32, 1.91], [7.09, 5.68, 5.98], [9.45, 4.59, 9.95], [3.99, 4.21, 5.99], [6.58, 2.52, 2.51], [7.3, 5.43, 3.09], [0.88, 9.84, 9.59], [10.24, 9.55, 5.08], [1.9, 8.85, 5.29], [9.14, 6.94, 1.69], [4.64, 3.34, 8.76], [8.75, 7.29, 6.99], [5.55, 7.98, 6.18], [8.07, 9.91, 6.09], [6.77, 3.15, 5.18], [4.4, 1.94, 3.71], [10.6, 2.41, 9.35], [1.75, 3.39, 7.71], [9.14, 3.19, 4.09], [9.49, 5.65, 4.58], [8.04, 7.94, 4.13], [1.62, 2.91, 5.21], [3.83, 0.82, 10.11], [0.59, 9.23, 1.29], [7.71, 9.46, 1.93], [8.55, 1.04, 8.86], [5.83, 9.06, 10.59], [3.67, 7.15, 4.28], [1.48, 5.77, 6.05], [4.75, 4.82, 2.27], [8.36, 0.75, 3.64], [0.36, 2.99, 2.46], [9.29, 3.69, 6.91], [10.56, 7.63, 10.7], [9.59, 10.56, 10.86], [0.07, 0.72, 3.33], [5.56, 7.52, 1.95], [2.93, 3.13, 1.96], [5.26, 5.99, 8.14], [1.88, 0.39, 4.93], [2.53, 7.03, 1.22], [2.0, 7.2, 9.37], [1.71, 0.95, 8.53], [5.96, 1.07, 6.19], [6.9, 5.57, 0.34], [6.85, 3.71, 7.86], [6.92, 8.77, 8.13], [0.87, 5.15, 0.28], [2.65, 9.07, 2.91], [0.6, 7.57, 3.43], [4.35, 5.22, 10.63], [8.23, 8.37, 10.63], [6.93, 0.33, 0.07], [3.16, 9.42, 0.05], [2.31, 3.36, 10.29], [6.43, 10.3, 4.34], [3.11, 7.3, 7.15], [3.92, 9.49, 8.08], [8.85, 2.22, 1.17], [7.48, 6.11, 9.06], [6.01, 10.97, 8.62], [2.35, 0.48, 1.99], [3.56, 1.7, 7.12], [2.08, 5.26, 3.0], [0.26, 5.67, 8.32], [10.92, 0.74, 6.93], [9.49, 9.77, 8.41], [9.83, 9.6, 2.8], [5.1, 2.53, 0.61], [0.41, 8.17, 7.23], [4.22, 10.01, 5.6], [7.13, 3.28, 10.2]], "Ta": [[8.32, 9.81, 4.11], [6.76, 6.95, 7.34], [9.78, 2.07, 2.81], [1.63, 1.37, 6.52], [3.11, 2.2, 9.06], [4.55, 10.15, 9.59], [6.99, 2.06, 0.61], [9.63, 9.05, 0.95], [1.35, 8.42, 10.6], [9.73, 8.81, 6.82], [5.83, 4.86, 9.54], [8.34, 4.32, 5.46]], "W": [[3.53, 8.35, 5.75], [2.23, 7.01, 3.04]]}}, "density": {"method": "The volume that VASP's r²SCAN+rVV10 gave after the learned potential's quench.", "known_error": "It was 4% from the measured density (root mean square) in 45 oxide glasses and dense films.", "g_per_cm3": 7.66}, "thermal_conductivity": {"method": "Calculated by the harmonic theory of Allen and Feldman, in r²SCAN+rVV10 without spin, by our plane-wave PAW DFT code. That relaxed the cell's atoms again at its volume, to 0.003 eV/Å, and found its force constants by perturbation theory, at 500 eV and Γ. They were interpolated to 4×4×4 wavevectors, with the long-ranged forces of the Born charges. A mode's diffusivity sums its couplings to the others by the heat flux, and we gave that sum's delta function a Gaussian's standard deviation of 1.1 meV, which is four spacings of the lower half of the modes. The modes have Bose–Einstein statistics, and the structure is frozen at every temperature. Anharmonicity, the long free paths of sound waves, any electrons' heat and a film's interfaces are left out.", "known_error": "It usually reads low, and it failed its check on films. For about 55 bulk oxide glasses at room temperature, it gave a median 0.8 of the measured value, and 0.65 to 1.1 for eight in ten. About a quarter of those were measured as diffusivities, which we multiplied by our own heat capacities. For 19 oxide and nitride films the median was 0.8 too, but that range was 0.5 to 1.6, and it predicted the changes between one laboratory's films no better than assuming none. In–Zn and In–Ga–Zn oxides read 0.45 to 0.75, and no oxide of Hf or Zr could be checked. Other temperatures are nearly unchecked, and the cold values can be much lower still, as Si₃N₄'s was at 100 K.", "cautions": ["Some of these results are doubtful; see the notes after them."], "at_300_k_w_per_m_k": 0.701, "along_x_y_and_z_at_300_k_w_per_m_k": [0.727, 0.697, 0.68], "by_temperature_w_per_m_k": {"100 K": 0.365, "150 K": 0.489, "200 K": 0.581, "250 K": 0.65, "300 K": 0.701, "400 K": 0.769, "500 K": 0.808, "600 K": 0.833}, "notes_on_the_results": {"cautions": ["In this cell, some interpolated modes away from Γ are imaginary, and are left out."]}}, "dielectric_response": {"method": "Perturbation theory in r²SCAN+rVV10 by our DFT code, on a shifted 2×2×2 mesh, with the ions' part from the harmonic modes at Γ. One soft mode can dominate that part in a cell.", "known_error": "These weren't themselves checked against measurements. In 356 oxide cells both constants were a median 2% above those of a method in VASP, whose static constant erred by about 25% against measured oxides. That one was 1.6 to 1.8 times too high for five of nine films with much La or Zr, and only 0.4 to 0.6 of the four highest measured constants, those of Nb₂O₅, SrTa₂O₆, LaLuO₃ and a bismuth borate.", "electronic_dielectric_constant": 4.09, "static_dielectric_constant": 15.8, "mean_born_charges_e": {"Ge": 3.7, "Hf": 5.16, "O": -2.25, "Ta": 5.65, "W": 5.67}}, "run_times": ["r²SCAN+rVV10 relaxation, perturbation theory with a field and Allen–Feldman sums in our DFT code (104 atoms): 804 s on 16 vCPUs (AMD EPYC)."]}